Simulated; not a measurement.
{"formula": "NiWO4", "space_group": "P2/c", "property": "barrier to an ion's migration", "of": {"ion": "Ni", "charge": 2, "mechanism": "vacancy", "path": "the easiest"}, "method": {"name": "HSE06 in a supercell, on paths from nudged elastic bands in the learned potential PET-OMat", "program": "The DFT code, with UPET 0.3.1 and ASE 3.30 for the paths", "known_error": "In our tests on 21 barriers of charged defects in insulators, nearly all of them vacancies, HSE06 missed the measured one by 0.16 eV on average and was too low in 17, where r²SCAN missed by 0.13 eV; none of those tests was on a magnet."}, "notes": ["The barrier is the least energy, above the lowest form of one isolated vacancy, at which the hops that were found join into an endless path. The energy to make the vacancy, its binding to other defects, and zero-point motion are left out.", "The potential's own figures and the size corrections come from structures that the learned potential PET-OMat relaxed and DFT didn't. The potential was trained on PBE, and has no notion of charge.", "Each energy has its own size correction, for the strain between the defect and its periodic copies, which the potential finds in a cell of 288 atoms. By a sum over point charges, the charge's interaction with its copies makes the barrier too high by about 1.8 eV divided by the static permittivity, which wasn't calculated.", "HSE06 samples the supercell's whole zone with one special k-point.", "The search follows a limited number of forms and hops, and can miss a lower path.", "Fixed settings of the search for hops, unless a run says otherwise: BFGS relaxes the defect's forms to 0.015 eV/Å or for 150 steps, whichever comes first. Each hop is first relaxed halfway along, in up to 5 of the roomiest ways past the atoms in between. Only hops that may bear on a barrier, and a few more, get a band, by one of those ways. Another way gets one only if its middle lies below that band's top, so a lower way can be missed. A band starts with 5 to 9 images between its ends, and has springs of 1 eV/Å² and the improved tangent. FIRE moves it to 0.3 eV/Å or for 25 steps, and then, with its top image climbing and looser limits for the others, to 0.04 eV/Å or for 80 steps. A band that passes a resting place is split there. A top image that hasn't settled is then moved on its own, by BFGS. A hop is given up if its ends relax to other places, if over 0.12 eV/Å is left on its top image, or if an atom jumps over 2.2 Å between images. In a larger cell BFGS relaxes each form and saddle to 0.01 eV/Å or for 110 steps, with a saddle kept from moving along its band. Any band still running 120 minutes into the search is stopped, and so is any relaxation at 180 minutes.", "Fixed settings of DFT's correction of a hop: it takes up to 10 quasi-Newton steps, which start from the potential's force constants and move no atom over 0.2 Å. They end once the next is predicted to change the energy by under 0.02 eV, or 0.06 after the last that is allowed, and that change is added. A saddle whose first forces reach 0.15 eV/Å (rms) is also tested by a step off it, if any step is left. HSE06 takes its own such steps after the semilocal functional's, from that one's geometry and force constants wherever it has settled the cell.", "The values leave out spin–orbit coupling.", "The remaining notes are on the crystal's structure and ground state.", "In our tests on oxides of divalent Mn or Ni, the gap in r²SCAN with a U was mostly too narrow, by up to 1.8 eV.", "r²SCAN+U can choose the wrong magnetic order, or give one to a crystal that really has none."], "caution": "Some of these results are doubtful; see the notes after them.", "values": {"barrier_eV": 1.72, "path_crosses_the_crystal": "along c", "hops_calculated_in_DFT": [{"between": "two Ni sites", "length_Å": 3.04, "direction": "in the bc plane", "saddle_above_the_lowest_form_eV": 1.72}], "neighbours_of_the_moving_ion": {"at_the_limiting_saddle": "2 O at 1.76 Å", "nearest_other_atom_there": "O at 2.21 Å", "nearest_O_there_had_they_not_moved": "1.40 Å", "nearest_O_when_it_is_on_its_lattice_site": "6 at 2.05 to 2.09 Å"}, "size_correction_in_the_barrier_eV": -0.14, "by_the_learned_potential_alone": {"barrier_eV": 1.92, "energies_along_the_limiting_hop_without_size_correction_eV": [0.0, 0.57, 1.69, 2.06, 1.74, 0.61, 0.0], "limiting_hop_bows_by_Å": 0.0}}, "structure": {"cell": {"a": 4.611, "b": 5.674, "c": 4.918, "beta": 89.97}, "sites": [["Ni", "2e", 0, 0.158, 0.25], ["W", "2f", 0.5, 0.6799, 0.25], ["O", "4g", 0.2421, 0.1227, 0.5967], ["O", "4g", 0.2809, 0.392, 0.068]], "relaxed_in": "r²SCAN+U (U = 2.4 eV on Ni and 3 eV on W)", "starting_structure": "a measured one from the Crystallography Open Database"}, "ground_state": {"method": "r²SCAN+U", "program": "dft", "energy_above_hull_meV_per_atom": 0, "magnetic_order": "antiferromagnetic"}, "notes_on_the_results": {"notes": ["The supercell has 48 atoms and repeats every 7.5 Å, with the crystal's lattice held. The vacancy is made by removing Ni²⁺, against a uniform background charge, so no polaron goes with it. The lattice is r²SCAN+U's, and HSE06's own could give another barrier. The potential has no notion of charge, so its own energies may be those of another charge.", "For comparison, r²SCAN+U by the DFT code puts the limiting saddle 1.91 eV above the same form of the vacancy, with the same correction for the cell's size, where HSE06 has 1.72.", "The supercell's net moment is 2.0 μB with the vacancy at rest, and 2.0 at the saddle, where the moving Ni has 1.6. Each was started from one pattern of spins, and other states of the spins or orbitals, which weren't searched, could shift the barrier. Hops that differ only in the spins of their two sites count as one, so another of them may be lower.", "On the vacancy as r²SCAN+U had relaxed it, HSE06 found forces of 0.37 eV/Å (rms), and took 1 step, which moved atoms by up to 0.03 Å. On the saddle as r²SCAN+U had relaxed it, HSE06 found forces of 0.38 eV/Å (rms), and took 1 step, which moved atoms by up to 0.04 Å.", "Of 4 candidate hops, the potential has a finished band for each. With no correction for the cell's size, it has the limiting hop's top at 2.06 eV. The lowest hops that this calculation left to the potential are one of 4.61 Å along a, with its top at 3.00 eV; one of 4.92 Å along c, at 3.31 eV; one of 4.59 Å in the bc plane, at 3.33 eV.", "HSE06's barrier was sought only for the easiest path. In the semilocal functional, the easiest path takes 1.91 eV, and joining hops into one network in all three directions takes 2.66 eV, by a calculation that rests partly on structures which only the potential relaxed. The search tries no hop longer than 5.0 Å, and the 2.66 eV hop is nearly that long, so it may have missed a lower path.", "For such a defect a potential can be much farther from DFT than for a simple ion in a salt. To the potential this lattice is squeezed, with a mean pressure of 7.5 GPa, which can shift its own values. PET-OMat learned the oxides and fluorides of Ni and W with a Hubbard U. PET-OMat takes no spins as input, and learned mostly from parallel ones.", "In the supercell the potential has 2.06 eV for the saddle that limits its own easiest path, and on the same structures, with no atom moved, a second potential, MACE-MPA-0, has 2.17 eV."]}, "run_times": {"this_property": ["PBEsol+U single point (24 atoms, 12 k-points, spin-polarised): 11 s on 4 vCPUs (Intel Xeon Platinum 8259CL).", "HSE06 single point, 7 runs (spin-polarised): from 99 s (24 atoms, 12 k-points) to 14 min (47 atoms, 1 k-point, charged cell) on 16 vCPUs (AMD EPYC), summing to 36 min.", "r²SCAN+U single point, 6 runs (spin-polarised): from 10 s (24 atoms, 12 k-points) to 36 s (47 atoms, 1 k-point, charged cell) on 4 vCPUs (AMD EPYC), summing to 2.7 min.", "The learned potential PET-OMat, relaxations and nudged elastic bands for a vacancy's hops, then single points of the smaller cell in MACE-MPA-0 (47 atoms, at least 4 paths, minima and saddles relaxed again with 287 atoms): 4.9 min on 16 vCPUs (AMD EPYC).", "The learned potential PET-OMat, finite-difference Hessian to precondition DFT's steps, 2 runs (47 atoms): 43 to 45 s each on 4 vCPUs (AMD EPYC).", "Together these used 11 vCPU-hours."]}}